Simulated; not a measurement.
{"formula": "MgFe2B4", "space_group": "Immm", "property": "magnetic moments under pressure", "method": {"name": "r²SCAN, from cells of slightly less and more volume with the shape and atoms relaxed, at 0 K", "program": "dft", "known_error": "In our tests of r²SCAN on three strongly magnetic metals, the net moment's fall with pressure was within 12% of the measured one in two of them, but three times too small in YFe₂, and in 29 crystals whose d ln m/d ln V was 1 or more, another meta-GGA found no magnetic order in half, and typically differed by a factor of two in the rest."}, "notes": ["The remaining notes are on the crystal's structure and ground state.", "r²SCAN puts the magnetic metals Cr, Fe and Co too low in energy beside many of their compounds, so one that has been made can seem unstable, most of all where that element is among its competing phases.", "r²SCAN can give a metal moments that are too large, or that the real one lacks, and can choose the wrong order."], "values": {"log_moment_slope_with_log_volume": 1.48, "hydrostatic_bulk_modulus_GPa": 193}, "structure": {"cell": {"a": 2.993, "b": 3.115, "c": 12.739}, "sites": [["Mg", "2a", 0, 0, 0], ["Fe", "4j", 0.5, 0, 0.1904], ["B", "4i", 0, 0, 0.4277], ["B", "4j", 0.5, 0, 0.3563]], "relaxed_in": "r²SCAN", "starting_structure": "a calculated one from the Alexandria database"}, "ground_state": {"method": "r²SCAN", "program": "dft", "energy_above_hull_meV_per_atom": 74, "magnetic_order": "antiferromagnetic"}, "notes_on_the_results": {"notes": ["With 2% less and more volume (steps of 0.02 in ln V), and the shape and atoms relaxed, in the same magnetic order, the pressure changes by +4.01 and −3.69 GPa, which is a bulk modulus of 193 GPa. Each 1% of volume changes a by 0.26%, b by 0.43% and c by 0.31%.", "The integral of the spin density's size, which is 0.71 μB per atom, changes by −3.09% when squeezed and by +2.81% when stretched, so d ln m/d ln V is 1.48."]}, "run_times": {"this_property": ["r²SCAN relaxation in a fixed cell, 8 runs (14 atoms, 780 k-points, spin-polarised): from 29 s to 49 s (both of those: 4 steps) on 16 vCPUs (Intel Xeon), summing to 5.0 min."]}}